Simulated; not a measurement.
{"formula": "LaAs2", "space_group": "Cc", "property": "refractive index and optical absorption", "method": {"name": "r²SCAN by independent particles, moved to HSE06's gap, without excitons, local fields, phonons or spin–orbit coupling", "program": "dft", "known_error": "In our tests on 54 crystals with direct gaps over 1.2 eV, it missed the refractive index measured below the gap by 3% on average, while Abbe numbers were about a quarter too high, and absorption near the edge was often only half the measured."}, "notes": ["Local fields, which are strong in a molecule or a molecular ion, would lower the index most along its bonds, and can halve the birefringence. r²SCAN misplaces the f levels of La, so the transitions from or to them are unreliable.", "The onsets share the error of HSE06's gap. In our tests on 150 semiconductors to which it gave 1 to 4 eV, HSE06 missed the measured gap by 0.3 eV on average, and was up to about 1 eV too narrow in ionic ones.", "Coordinates of k are in the reciprocal axes of the conventional cell."], "values": {"refractive_index_at_long_wavelengths": 3.91, "electronic_permittivity": 15.3, "refractive_index_at_589_nm": 4.95, "refractive_index_at_589_nm_by_polarisation": {"along b": 4.65, "nearly perpendicular to the bc plane": 5.02, "at 5° from c": 5.17}, "birefringence_at_long_wavelengths": 0.136, "birefringence_at_589_nm": 0.52, "abbe_number": null, "onset_of_direct_absorption_at_1_per_μm_eV": 1.41, "onset_above_band_gap_eV": 0.36, "onset_of_direct_absorption_at_10_per_μm_eV": 1.65, "direct_absorption_at_589_nm_per_μm": 33, "efficiency_of_an_ideal_solar_cell_0.5_μm_thick_by_direct_absorption_percent": 22.9}, "structure": {"cell": {"a": 12.98, "b": 14.556, "c": 9.154, "beta": 134.81}, "sites": [["La", "4a", 0, 0.0404, 0], ["La", "4a", 0.1048, 0.4584, 0.304], ["La", "4a", 0.1834, 0.2218, 0.6023], ["La", "4a", 0.3898, 0.1974, 0.2068], ["As", "4a", 0.0804, 0.1285, 0.7864], ["As", "4a", 0.2029, 0.3772, 0.0967], ["As", "4a", 0.2926, 0.1274, 0.4275], ["As", "4a", 0.3136, 0.0256, 0.6752], ["As", "4a", 0.3201, 0.3735, 0.9687], ["As", "4a", 0.3947, 0.3725, 0.6937], ["As", "4a", 0.4791, 0.1188, 0.9879], ["As", "4a", 0.4858, 0.2477, 0.6289]], "relaxed_in": "r²SCAN", "starting_structure": "a measured one from the Crystallography Open Database"}, "ground_state": {"method": "r²SCAN", "program": "dft", "energy_above_hull_meV_per_atom": 0, "magnetic_order": "none"}, "notes_on_the_results": {"notes": ["Every transition is moved up by 0.25 eV, which makes the least direct gap 1.34 eV, as in HSE06. The band gap in HSE06 is 1.05 eV, and without phonons nothing is absorbed between the two.", "The transition across r²SCAN's least direct gap, at the zone-boundary point k = (0, 1, 0), is weak: its Kane energy 2|p|²/m is 0.11 eV, as a mean over polarisations. The first transition at that point whose mean Kane energy is 1 eV or more lies 0.43 eV higher.", "Some polarisation reaches 1 per μm at 1.36 eV, and at 1.44 eV all of them do, a spread of 0.08 eV.", "Up to 8 eV, the mean ε₂, smoothed, has a peak of 19 at 2.6 eV.", "Light of 589 nm lies above the direct gap, so the index there is the real part of a complex one, which we haven't tested and which can change fast with the wavelength. The mean index doesn't rise from 656 nm to 486, where it is 4.89 and 4.36, so it has no Abbe number.", "Sunlight (AM1.5G) offers 45.7 mA/cm² above the band gap of 1.05 eV, of which a film 500 nm thick on a mirror, with no reflection at its front, absorbs 33.2. With only the radiative loss of a perfect absorber with that gap, a film's efficiency would be 22.9%.", "The remaining notes are on the crystal's structure and ground state.", "At its size, the gap in r²SCAN is typically 20 to 40% too narrow, by our tests, and can be under half the real one."]}, "run_times": {"this_property": ["HSE06 single point with band energies (24 atoms, 3×3×3 k-mesh, bands at 3 k-points): 9.2 min on 32 vCPUs (AMD EPYC).", "r²SCAN single point with independent-particle optics, 2 runs (24 atoms, 60 k-points): 41 s (1 k-point for the optics, 132 empty bands) and 30 min (207 empty bands) on 16 vCPUs.", "Together these used 13 vCPU-hours."]}}